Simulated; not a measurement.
{"formula": "PbVO2(SeO3)F", "space_group": "Pbca", "property": "relaxed structure and ground state", "method": {"name": "rev-vdW-DF2", "program": "VASP 6.6.1", "in_general": "The crystal is relaxed with density functional theory in VASP, a plane-wave PAW code, using rev-vdW-DF2, a nonlocal van der Waals functional, with spin. DFT starts from a learned potential's guess (PET-MAD or PET-OMat) where that lies near the starting structure, and from the starting structure too where the guess goes far. A few collinear magnetic orders are tried wherever a moment survives, and the relaxation keeps the starting symmetry unless such an order lowers it. All this is at 0 K, for perfectly ordered crystals, without zero-point energy, spin–orbit coupling or a Hubbard U. VASP gives the energies, forces and stresses, and our own optimiser moves the atoms and the cell, with the stress corrected for the finite cutoff.", "caveats": ["Spin–orbit coupling, which is left out, may narrow this gap. In our tests on 186 insulators with lead, pooled over methods from PBE and r²SCAN to hybrids and G₀W₀, it took 0.3 eV off the gap in the median, and up to 1.4."]}, "structure": {"cell": {"a": 8.166, "b": 12.979, "c": 9.85}, "sites": [["Pb", "8c", 0.1439, 0.1763, 0.2379], ["V", "8c", 0.083, 0.5965, 0.9489], ["Se", "8c", 0.1715, 0.5896, 0.554], ["O", "8c", 0.0456, 0.0173, 0.3734], ["O", "8c", 0.1305, 0.6083, 0.3873], ["O", "8c", 0.1368, 0.1531, 0.5684], ["O", "8c", 0.18, 0.6661, 0.8364], ["O", "8c", 0.231, 0.0419, 0.0563], ["F", "8c", 0.0975, 0.7046, 0.0981]], "relaxed_in": "rev-vdW-DF2", "starting_structure": "a measured one from the Crystallography Open Database", "before_relaxation": {"space_group": "Pbca", "cell": {"a": 8.147, "b": 13.026, "c": 9.812}, "sites": [["Pb", "8c", 0.142, 0.1733, 0.2343], ["V", "8c", 0.0827, 0.5972, 0.9502], ["Se", "8c", 0.1724, 0.5891, 0.55], ["O", "8c", 0.0449, 0.0155, 0.3717], ["O", "8c", 0.1336, 0.6076, 0.3845], ["O", "8c", 0.1411, 0.152, 0.5681], ["O", "8c", 0.1766, 0.6664, 0.8364], ["O", "8c", 0.2279, 0.04, 0.054], ["F", "8c", 0.0977, 0.7014, 0.0997]]}}, "values": {"volume_Å3_per_atom": 14.5, "density_g_per_cm3": 5.55, "formation_energy_eV_per_atom": -1.815, "band_gap_eV": 2.67, "least_direct_gap_eV": 2.67, "magnetic_order": "none"}, "measured": ["Measured at an unlisted temperature: a = 8.147 Å, b = 13.026 Å and c = 9.812 Å (Cao et al., Inorganic Chemistry, 2014; COD 4340647). The relaxed volume is 0.3% larger. In the measured cell, the relaxed fractional coordinates put every atom within 0.06 Å of its measured place."], "notes_on_the_results": {"notes": ["Relaxed PbVO₂(SeO₃)F: space group Pbca, 72 atoms in the primitive cell, 14.50 Å³ per atom, 5.55 g/cm³", "Neighbours: Pb has 6 O at 2.52 to 2.77 Å and 2 F at 2.55 and 2.57 Å [1 more O at 3.27 Å]. V has 5 O (2 at 1.63 to 1.68, 2 at 1.95 to 1.98 and 1 at 2.29 Å, the nearest two 106° apart) and 1 F at 2.04 Å [VO₅F octahedron, uneven bonds, angles 77 to 106°]. Se has 3 O (1 at 1.69, 1 at 1.77 and 1 at 1.78 Å) [SeO₃ trigonal pyramid]. O1 has 2 V at 1.68 and 2.29 Å (98° apart) and 1 Pb at 2.58 Å. O2 has 1 Se at 1.69 Å and 2 Pb at 2.52 and 2.71 Å. O3 and O5 have 1 Se at 1.77 to 1.78 Å, 1 V at 1.95 to 1.98 Å (Se–O–V 123 to 129°) and 1 Pb at 2.60 to 2.77 Å. O4 has 1 V at 1.63 Å and 1 Pb at 2.68 Å (V–O–Pb 158°). F has 1 V at 2.04 Å and 2 Pb at 2.55 and 2.57 Å. The shortest V–V distance is 3.02 Å and Pb–V 3.74 Å.", "Formation energy: −1.815 eV per atom, from fcc Pb (space group Fm-3m), bcc V (space group Im-3m), trigonal Se (space group P3_121), O₂ molecules and F₂ molecules.", "Magnetism: no moments survive from a start with parallel spins.", "Band gap (rev-vdW-DF2): 2.67 eV, direct, at Γ. The conduction bands are as low at a point near k = (0, 0, 0.39), to within 0.01 eV. Spin–orbit coupling, which is left out, may narrow this gap. In our tests on 186 insulators with lead, pooled over methods from PBE and r²SCAN to hybrids and G₀W₀, it took 0.3 eV off the gap in the median, and up to 1.4. Here k is in the reciprocal axes of the conventional cell."]}, "run_times": {"this_calculation": ["The learned potential PET-OMat, first guess at the structure, which DFT may not use (72 atoms): 13 s on 4 vCPUs (Intel Xeon).", "VASP, rev-vdW-DF2 single point (72 atoms, 8 k-points, spin-polarised, light settings): 19 min on 32 vCPUs (AMD EPYC).", "The learned potential PET-OMat, finite-difference Hessian to precondition DFT's relaxation, 2 runs (72 atoms): 15 to 16 s each on 4 vCPUs.", "VASP, rev-vdW-DF2 relaxation, 2 runs (72 atoms): 52 min (8 k-points, 5 steps) and 76 min (24 k-points, 3 steps) on 32 vCPUs (AMD EPYC).", "VASP, rev-vdW-DF2 single point with band energies (72 atoms, 12 k-points, bands at 63 k-points): 2.5 h on 32 vCPUs (AMD EPYC).", "Together these used 157 vCPU-hours."]}}